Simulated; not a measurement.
{"formula": "Ca2Pd2Si", "space_group": "C2/c", "property": "band gap", "method": {"name": "HSE06, without phonons or spin–orbit coupling", "program": "dft", "known_error": "In our tests HSE06 closed several narrow gaps, of up to 0.3 eV, and an optical one of 0.75 eV. A zero can also be false where the real crystal has a lower symmetry."}, "caution": "The crystal's structure or ground state is in some doubt; see the notes after the results.", "structure": {"cell": {"a": 9.682, "b": 5.664, "c": 7.751, "beta": 101.62}, "sites": [["Ca", "8f", 0.1525, 0.1261, 0.1529], ["Pd", "8f", 0.1225, 0.3702, 0.5021], ["Si", "4e", 0, 0.6117, 0.25]], "relaxed_in": "r²SCAN", "starting_structure": "a calculated one from the Alexandria database"}, "values": {"band_gap_eV": 0.0}, "ground_state": {"method": "r²SCAN", "program": "dft", "energy_above_hull_meV_per_atom": 29, "band_gap_eV": 0.0, "magnetic_order": "none"}, "notes_on_the_results": {"notes": ["The remaining notes are on the crystal's structure and ground state.", "The crystal lies 29 meV per atom above another structure of this formula, one built by analogy with a form of Ca₂Pd₂Ge, in space group Fdd2."]}, "run_times": {"this_property": ["HSE06 single point with band energies (10 atoms, 75 k-points, bands at 15 k-points): 28 s on 16 vCPUs (AMD EPYC)."]}}